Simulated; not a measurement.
{"formula": "KHoMo2O8", "space_group": "Pbcn", "property": "phonon spectrum", "method": {"name": "harmonic phonons by finite displacements in r²SCAN", "program": "Our DFT code for the forces and phonopy 4.13 for the interpolation, with our own scripts for the force constants and sums", "known_error": "In our tests of r²SCAN on insulators without moments, the highest optical frequency at Γ, without any longitudinal shift, was typically 1.3% from the measured one (91 crystals) and the entropy at 298 K 1.2% (62), with nine in ten within about 6 and 4%, but one soft polar mode was 30% too low."}, "notes": ["The force constants are from frozen waves at 8 distinct wavevectors, on a superlattice that is at least 10 Å across.", "The LO–TO splitting is from Born charges and ε∞ found by perturbation theory in our DFT code with r²SCAN.", "The sums over the modes are given whether or not the crystal survives to each temperature, and leave out anharmonicity and thermal expansion.", "The sums also lack the part of the 4f electrons that are held in the core.", "An instability between the calculated wavevectors could be missed, as could a weak one to a uniform strain.", "The Debye temperature is that of a Debye spectrum with the same mean frequency, and can lie far from the usual one, which rests on the sound waves.", "The dispersion's lines are in the reciprocal axes of the conventional cell, and run from Γ up to the wave that doubles the primitive cell. A point with * is interpolated, which is least sure for the lowest branches, and can make a real mode imaginary. At ζ = 0 the longitudinal modes have their shift for that direction. Only the lowest and the highest modes are listed, and … stands for the rest.", "Wavevectors q are in the reciprocal axes of the conventional cell.", "Our tests of these vibrations against measurement had no crystal with a partly filled 4f shell in the core.", "The remaining notes are on the crystal's structure and ground state.", "Ho is calculated as trivalent, with its 4f electrons held in the core, so their moment and levels are left out. Its PAW file is pslibrary's, regenerated with an added f projector that was set by agreement with VASP.", "The gap in r²SCAN is usually too narrow, but the 4f levels that are left out, above all Pr's and Tb's, can really lie inside a wide gap, and make the real one narrower still."], "values": {"has_imaginary_modes": false, "highest_frequency_cm-1": 971, "optical_frequencies_at_gamma_cm-1": [19, 25, 38, 54, 60, 62, 64, 71, 77, 82, 84, 88, 89, 92, 94, 98, 98, 99, 102, 104, 107, 109, 111, 114, 116, 120, 124, 124, 125, 126, 127, 129, 130, 132, 132, 132, 133, 134, 134, 137, 151, 153, 156, 156, 162, 164, 168, 170, 172, 176, 181, 187, 193, 202, 203, 204, 208, 216, 222, 238, 242, 243, 244, 255, 258, 263, 265, 271, 276, 282, 283, 302, 304, 317, 320, 328, 330, 337, 337, 354, 354, 357, 360, 363, 364, 366, 369, 378, 379, 381, 381, 385, 385, 401, 401, 401, 402, 403, 404, 410, 410, 415, 417, 436, 437, 445, 449, 464, 465, 698, 702, 725, 725, 725, 741, 741, 746, 759, 759, 769, 769, 828, 830, 833, 858, 860, 862, 872, 877, 882, 883, 886, 890, 930, 932, 940, 943, 950, 967, 968, 971], "frequencies_at_zone_boundary_cm-1": {"q = (0, 1/2, 0)": [13, 13, 17, 17, 24, 24, 58, 58, 64, 64, 74, 74, 83, 83, 90, 90, 94, 94, 96, 96, 101, 101, 107, 107, 109, 109, 115, 115, 120, 120, 124, 124, 129, 129, 131, 131, 132, 132, 132, 132, 137, 137, 150, 150, 151, 151, 162, 162, 164, 164, 174, 174, 178, 178, 190, 190, 206, 206, 206, 206, 219, 219, 240, 240, 242, 242, 256, 256, 264, 264, 274, 274, 283, 283, 303, 303, 318, 318, 331, 331, 337, 337, 354, 354, 359, 359, 364, 364, 368, 368, 379, 379, 381, 381, 385, 385, 401, 401, 402, 402, 404, 404, 410, 410, 416, 416, 436, 436, 450, 450, 465, 465, 700, 700, 725, 725, 741, 741, 746, 746, 759, 759, 769, 769, 829, 829, 860, 860, 860, 860, 874, 874, 882, 882, 891, 891, 934, 934, 948, 948, 967, 967, 971, 971], "q = (0, 0, 1/2)": [26, 26, 40, 40, 50, 50, 52, 52, 66, 66, 72, 72, 80, 80, 83, 83, 94, 94, 101, 101, 102, 102, 114, 114, 116, 116, 117, 117, 124, 124, 130, 130, 132, 132, 140, 140, 143, 143, 144, 144, 151, 151, 153, 153, 162, 162, 162, 162, 168, 168, 172, 172, 200, 200, 202, 202, 212, 212, 214, 214, 220, 220, 222, 222, 245, 245, 245, 245, 252, 252, 256, 256, 284, 284, 287, 287, 321, 321, 321, 321, 335, 335, 343, 343, 353, 353, 359, 359, 366, 366, 370, 370, 394, 394, 395, 395, 397, 397, 397, 397, 419, 419, 419, 419, 435, 435, 436, 436, 448, 448, 450, 450, 706, 706, 712, 712, 735, 735, 735, 735, 807, 807, 810, 810, 842, 842, 844, 844, 871, 871, 878, 878, 884, 884, 890, 890, 931, 931, 949, 949, 953, 953, 958, 958], "q = (0, 1/2, 1/2)": [34, 34, 34, 34, 51, 51, 51, 51, 68, 68, 68, 68, 81, 81, 81, 81, 98, 98, 98, 98, 109, 109, 109, 109, 118, 118, 118, 118, 123, 123, 123, 123, 140, 140, 140, 140, 142, 142, 142, 142, 152, 152, 152, 152, 162, 162, 162, 162, 170, 170, 170, 170, 201, 201, 201, 201, 214, 214, 214, 214, 221, 221, 221, 221, 245, 245, 245, 245, 254, 254, 254, 254, 286, 286, 286, 286, 321, 321, 321, 321, 340, 340, 340, 340, 355, 355, 355, 355, 369, 369, 369, 369, 395, 395, 395, 395, 397, 397, 397, 397, 419, 419, 419, 419, 436, 436, 436, 436, 449, 449, 449, 449, 709, 709, 709, 709, 735, 735, 735, 735, 808, 808, 808, 808, 843, 843, 843, 843, 875, 875, 875, 875, 885, 885, 885, 885, 940, 940, 940, 940, 957, 957, 957, 957], "q = (1/2, 1/2, 0)": [38, 38, 46, 46, 50, 50, 75, 75, 78, 78, 88, 88, 94, 94, 100, 100, 102, 102, 105, 105, 110, 110, 112, 112, 116, 116, 120, 120, 123, 123, 126, 126, 128, 128, 133, 133, 137, 137, 141, 141, 143, 143, 151, 151, 152, 152, 156, 156, 161, 161, 172, 172, 193, 193, 202, 202, 208, 208, 208, 208, 213, 213, 236, 236, 250, 250, 252, 252, 260, 260, 262, 262, 268, 268, 281, 281, 291, 291, 304, 304, 328, 328, 355, 355, 360, 360, 362, 362, 365, 365, 387, 387, 392, 392, 394, 394, 402, 402, 403, 403, 418, 418, 419, 419, 427, 427, 428, 428, 443, 443, 445, 445, 696, 696, 706, 706, 755, 755, 792, 792, 796, 796, 799, 799, 805, 805, 841, 841, 843, 843, 849, 849, 884, 884, 929, 929, 939, 939, 940, 940, 945, 945, 949, 949], "q = (1/2, 0, 0)": [38, 38, 46, 46, 50, 50, 73, 73, 80, 80, 86, 86, 98, 98, 100, 100, 101, 101, 108, 108, 109, 109, 111, 111, 112, 112, 120, 120, 124, 124, 127, 127, 129, 129, 130, 130, 137, 137, 140, 140, 144, 144, 152, 152, 152, 152, 156, 156, 161, 161, 172, 172, 194, 194, 202, 202, 206, 206, 210, 210, 214, 214, 236, 236, 251, 251, 251, 251, 260, 260, 263, 263, 268, 268, 281, 281, 291, 291, 304, 304, 328, 328, 356, 356, 360, 360, 362, 362, 365, 365, 387, 387, 392, 392, 394, 394, 401, 401, 403, 403, 418, 418, 420, 420, 427, 427, 428, 428, 443, 443, 445, 445, 696, 696, 706, 706, 755, 755, 792, 792, 796, 796, 799, 799, 805, 805, 841, 841, 843, 843, 849, 849, 884, 884, 931, 931, 937, 937, 939, 939, 946, 946, 949, 949], "q = (1/2, 1/2, 1/2)": [60, 60, 60, 60, 78, 78, 78, 78, 87, 87, 87, 87, 93, 93, 93, 93, 101, 101, 101, 101, 112, 112, 112, 112, 118, 118, 118, 118, 127, 127, 127, 127, 132, 132, 132, 132, 141, 141, 141, 141, 152, 152, 152, 152, 164, 164, 164, 164, 190, 190, 190, 190, 203, 203, 203, 203, 214, 214, 214, 214, 218, 218, 218, 218, 237, 237, 237, 237, 256, 256, 256, 256, 266, 266, 266, 266, 313, 313, 313, 313, 325, 325, 325, 325, 359, 359, 359, 359, 363, 363, 363, 363, 392, 392, 392, 392, 410, 410, 410, 410, 425, 425, 425, 425, 429, 429, 429, 429, 446, 446, 446, 446, 702, 702, 702, 702, 774, 774, 774, 774, 790, 790, 790, 790, 810, 810, 810, 810, 871, 871, 871, 871, 905, 905, 905, 905, 938, 938, 938, 938, 947, 947, 947, 947], "q = (1/2, 0, 1/2)": [60, 60, 60, 60, 78, 78, 78, 78, 88, 88, 88, 88, 92, 92, 92, 92, 103, 103, 103, 103, 109, 109, 109, 109, 122, 122, 122, 122, 125, 125, 125, 125, 132, 132, 132, 132, 141, 141, 141, 141, 153, 153, 153, 153, 163, 163, 163, 163, 190, 190, 190, 190, 203, 203, 203, 203, 214, 214, 214, 214, 218, 218, 218, 218, 237, 237, 237, 237, 256, 256, 256, 256, 266, 266, 266, 266, 313, 313, 313, 313, 325, 325, 325, 325, 360, 360, 360, 360, 363, 363, 363, 363, 392, 392, 392, 392, 410, 410, 410, 410, 425, 425, 425, 425, 429, 429, 429, 429, 446, 446, 446, 446, 702, 702, 702, 702, 774, 774, 774, 774, 790, 790, 790, 790, 810, 810, 810, 810, 871, 871, 871, 871, 905, 905, 905, 905, 938, 938, 938, 938, 947, 947, 947, 947]}, "dispersion_cm-1": {"(ζ, 0, 0)": {"ζ = 0": [0, 0, 0, 19, 26, 38, 54, 60, 62, 64, 71, 77, 83, 84, 88, 89, 92, "…", 946, 950, 967, 968, 971], "ζ = 1/4*": [35, 35, 37, 39, 58, 58, 61, 62, 64, 71, 79, 80, 86, 87, 87, 94, "…", 944, 945, 955, 958, 960], "ζ = 1/2": [38, 38, 46, 46, 51, 51, 73, 73, 80, 80, 86, 86, 98, 98, 100, 100, 101, 101, 108, 108, 109, 109, 111, 111, 113, 113, 120, 120, 124, 124, "…", 931, 931, 937, 937, 939, 939, 946, 946, 949, 949]}, "(0, ζ, 0)": {"ζ = 0": [0, 0, 0, 19, 25, 38, 54, 60, 62, 64, 71, 77, 82, 84, 88, 89, 92, "…", 950, 967, 968, 970, 971], "ζ = 1/4*": [7, 9, 12, 17, 23, 33, 55, 60, 63, 64, 72, 76, 82, 83, 89, "…", 949, 967, 968, 970, 971], "ζ = 1/2": [13, 13, 17, 17, 24, 24, 58, 58, 64, 64, 74, 74, 83, 83, 90, 90, 94, 94, 96, 96, 101, 101, 107, 107, 109, 109, 115, 115, 120, 120, "…", 891, 891, 934, 934, 948, 948, 967, 967, 971, 971]}, "(0, 0, ζ)": {"ζ = 0": [0, 0, 0, 19, 25, 38, 54, 60, 62, 64, 71, 77, 82, 87, 88, 89, 92, "…", 943, 950, 967, 968, 971], "ζ = 1/4*": [20, 24, 26, 27, 40, 41, 53, 55, 63, 65, 73, 76, 81, 87, 88, "…", 946, 952, 959, 963, 965], "ζ = 1/2": [27, 27, 40, 40, 50, 50, 52, 52, 66, 66, 72, 72, 79, 79, 83, 83, 94, 94, 101, 101, 102, 102, 114, 114, 116, 116, 117, 117, 124, 124, "…", 890, 890, 931, 931, 949, 949, 953, 953, 958, 958]}}, "density_of_states": {"bin_width_cm-1": 50, "percent_of_modes": [3, 9, 18, 9, 8, 7, 5, 10, 10, 1, 0, 0, 0, 0, 3, 4, 4, 5, 5, 2]}, "mean_frequency_cm-1": 364, "mean_frequency_by_element_cm-1": {"K": 115, "Ho": 128, "Mo": 286, "O": 444}, "debye_temperature_of_the_mean_frequency_K": 698, "widest_gap_cm-1": 230, "branch_groups": [{"branches": 112, "range_cm-1": [0, 466], "kinetic_energy_percent": {"O": 61, "Mo": 17, "Ho": 11, "K": 11}}, {"branches": 32, "range_cm-1": [696, 971], "kinetic_energy_percent": {"O": 85, "Mo": 15}}], "zero_point_energy_meV_per_atom": 67.7, "vibrational_free_energy_meV_per_atom": {"50 K": 67, "100 K": 65, "200 K": 53, "298 K": 33, "600 K": -64, "1000 K": -246}, "vibrational_entropy_J_per_K_mol_atoms": {"50 K": 2.3, "100 K": 7.2, "200 K": 16.0, "298 K": 22.9, "600 K": 37.6, "1000 K": 49.6}, "isochoric_heat_capacity_J_per_K_mol_atoms": {"50 K": 4.4, "100 K": 9.7, "200 K": 15.7, "298 K": 18.9, "600 K": 22.8, "1000 K": 24.1}, "isochoric_specific_heat_at_298_K_J_per_g_K": 0.432, "mean_on_site_force_constant_N_per_m": {"K": 34, "Ho": 211, "Mo": 914, "O": 257}, "rms_displacement_along_one_axis_at_298_K_Å": {"K": 0.145, "Ho": 0.09, "Mo": 0.094, "O": 0.116}, "rms_displacement_along_one_axis_at_0_K_Å": {"K": 0.065, "Ho": 0.033, "Mo": 0.037, "O": 0.062}, "rms_displacement_by_axis_at_298_K_Å": {"K": {"a": 0.169, "b": 0.131, "c": 0.133}, "Ho": {"a": 0.082, "b": 0.1, "c": 0.086}, "Mo": {"a": 0.082, "b": 0.093, "c": 0.105}, "O": {"a": 0.114, "b": 0.116, "c": 0.118}}}, "structure": {"cell": {"a": 5.051, "b": 18.517, "c": 7.89}, "sites": [["K", "4c", 0, 0.2258, 0.25], ["Ho", "4c", 0, 0.996, 0.25], ["Mo", "8d", 0.0206, 0.3997, 0.5102], ["O", "8d", 0.1065, 0.3134, 0.9839], ["O", "8d", 0.233, 0.403, 0.3325], ["O", "8d", 0.2414, 0.4073, 0.6863], ["O", "8d", 0.2486, 0.0342, 0.503]], "relaxed_in": "r²SCAN", "starting_structure": "a measured one from the Crystallography Open Database"}, "ground_state": {"method": "r²SCAN", "program": "our DFT code", "energy_above_hull_meV_per_atom": 0, "magnetic_order_without_4f_moments": "none"}, "notes_on_the_results": {"notes": ["The optical frequencies at Γ are without the shift of the longitudinal modes, which takes none above the highest.", "The zone's boundary is listed only where a wave doubles the cell. The softest mode there has 36% of its kinetic energy on Mo, 33% on Ho and 24% on O, and moves the atoms mostly along a."]}, "run_times": {"this_property": ["Our DFT code, r²SCAN single point, 167 runs: from 27 s (48 atoms, 32 k-points) to 3.2 min (96 atoms, 16 k-points) on 16 vCPUs, summing to 4.6 h.", "Our DFT code, r²SCAN DFPT permittivity and Born charges with their ground state (48 atoms, 18 k-points): 13 min on 16 vCPUs (Intel Xeon).", "phonopy, phonon spectrum and thermal properties from given force constants (48 atoms): 10 s on 4 vCPUs (AMD EPYC).", "phonopy, phonon density of states from given force constants (48 atoms): 4 s on 4 vCPUs (AMD EPYC).", "phonopy, phonon dispersion from given force constants (48 atoms): 3 s on 4 vCPUs (AMD EPYC).", "Together these used 76 vCPU-hours."]}}